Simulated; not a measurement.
{"material": "Two layers of Sb₂Te₃, antiparallel", "series": ["One layer on Sb₂Te₃, antiparallel, on a common lattice: the upper layer changes", "Sb₂Te₃ on one layer, antiparallel, on a common lattice: the lower layer changes", "Bilayers of one compound, of Bi₂Se₃'s type, in which one layer is the mirror image of the other: the compound changes"], "method": "Plane-wave PAW DFT in VASP, with static nuclei and a dipole correction, for a free-standing stack. It's relaxed in r²SCAN+rVV10 at 380 eV and 9×9 k-points, and again in each of rev-vdW-DF2, optB86b-vdW and LDA, on that method's own lattice. The lattice is the lone layer's. HSE06-D3(BJ) gives single points on the r²SCAN+rVV10 structures, at 350 eV and 6×6 k-points. Levels are generalised Kohn–Sham ones, on the mesh and the lines of symmetry, or for HSE06 on its mesh and at the main method's edges and valleys. Spin–orbit coupling is left out unless it's named, and starts with spin were tried in r²SCAN+rVV10. Each layer's type of structure is assumed, and it may never have been made in that form. The whole upper layer is shifted along the cell's long diagonal, and at each shift only its mean place in the plane is held. Each stacking keeps its symmetry, which in the hollows is threefold. Barriers and stresses are read from a Fourier series through those energies and slopes. Real bilayers switch by moving their walls, so the barrier gives no coercive field. The FFT grids are set by hand, so that compared runs share them, and VASP warns wherever one is under its accurate size.", "definitions": "In the eclipsed stacking the facing anions lie over each other, and the hollow ones are a third and two thirds of the cell's long diagonal from it. A stacking's letters are its planes' sites from the bottom, with capitals for the anions and a space between layers. Two layers are parallel if the sites run the same way from the first plane of each to its second. The binding energy is against the layers alone on the same lattice, per area of one interface, and a spacing is between the facing planes of atoms. The potential's step is the electrostatic potential in the vacuum above less that below, and so is positive where the dipole points up. An electron's vacuum level is that much higher below than above. The polarisation is the dipole per area, which is ε₀ times the step. The moved electrons are those that cross the middle of a gap as the layers are put together.", "known_errors": ["Against measurements, r²SCAN+rVV10's mean absolute error, as a share of their mean, is 16% for the steps of BN's and four dichalcogenides' parallel stacks of 2 to 6 layers (chiefly Wang et al., arXiv:2108.07659, and Cao et al., arXiv:2407.20303; 14 values, mostly too low; 18% in changes between like cases, with 13 of 16 the right way; mark met); 2.8% for a BN bilayer's steps up to 1.7 GPa (arXiv:2609.30491; 5 values, mostly too high; 13% in changes between like cases, with 10 of 10 the right way; mark met); 6% for the splittings at K between the layers of WSe₂ (2 values; 36% in changes between like cases, with 1 of 1 the right way; mark met); 7% for bilayers' shear modes (10 values, mostly too low; 29% in changes between like cases, with 4 of 4 the right way; mark met); 6% for their breathing modes (7 values, mostly too low; 48% in changes between like cases, with 5 of 5 the right way; mark met); 51% for a shear wall's width in WS₂ (Weston et al., arXiv:1911.12664, who don't define it; 1 value, too high; mark missed); 0.3% for hexagonal layers' lattice constants, against their bulk crystals' (11 values, mostly too high; 2.2% in changes between like cases, with 53 of 53 the right way; mark met); 1.6% for the distances between layers' middles, against their bulk crystals' (13 values, mostly too high; 3.4% in changes between like cases, with 67 of 67 the right way; mark met). The marks are our own, and were set beforehand.", "Barriers and binding energies weren't checked against measurements. In an early sample of these bilayers, the bridge's energy differs from the RPA's by 6% (40 cases, and 30% at worst) in r²SCAN+rVV10, and by 77% (40 cases, mostly above, and 124% at worst) in HSE06-D3(BJ). Neither the RPA nor HSE06-D3(BJ) has its own spacings, on which that energy depends steeply.", "The LDA has no long-range dispersion. Its binding energies in an early sample of bilayers differ from r²SCAN+rVV10's by 34% (144 cases, mostly below, and 50% at worst).", "In an early sample, Quantum ESPRESSO differs from VASP by 7% (47 cases, mostly below, and at worst −9.9 against +1.9 mV) in the step, and 11% (56 cases, mostly below, and 18% at worst) in the bridge's energy. Each such percentage is the sum of the differences' sizes over the sum of the values'. A later case can differ by more than the sample's worst.", "A Janus layer's own step differs between the codes through Quantum ESPRESSO's potentials, which were made for PBE. In one MoSSe layer its step is 11% under VASP's with PseudoDojo's and 5% over with SG15's, while harder potentials move VASP's by under 2%.", "Band edges and gaps weren't checked against measurements. These methods' gaps, HSE06's included, are usually under a free layer's quasiparticle gap."], "doubts": ["Some of these results are doubtful; see the notes after them."], "layers_from_the_bottom": [{"layer": "Sb₂Te₃", "structure": "of Bi₂Se₃'s type", "r²SCAN+rVV10": {"own_lattice_constant_A": 4.263, "strain_percent": 0.0, "size_of_its_own_step_V": 0.0}}], "symmetry": "The two hollow stackings are each other's mirror images, with the same energy and opposite dipoles. So only the first is listed, and the bridge and the eclipsed stacking have no vertical dipole.", "lattice_constant_A": {"r²SCAN+rVV10": 4.263, "rev-vdW-DF2": 4.275, "optB86b-vdW": 4.267, "LDA": 4.208}, "binding_energy_in_the_lower_hollow_meV_per_A2": {"r²SCAN+rVV10": 19.98, "LDA": 18.76}, "stackings": {"first hollow": {"sites": "AbCaB CbAcB", "spacing_A": {"r²SCAN+rVV10": 3.097, "rev-vdW-DF2": 2.9, "optB86b-vdW": 2.899, "LDA": 2.732}, "potential's_step_mV": {"r²SCAN+rVV10": 44.7, "rev-vdW-DF2": 55.9, "optB86b-vdW": 56.0, "LDA": 61.6, "HSE06-D3(BJ)": 43.3}, "upward_force_left_on_the_upper_layer_eV_per_A_per_cell": {"HSE06-D3(BJ)": -0.182}, "electrons_moved_up_1e12_per_cm2": {"r²SCAN+rVV10": [-1.65]}, "rise_of_the_mean_potential_at_the_atoms_between_the_layers_mV": {"r²SCAN+rVV10": 45.0, "rev-vdW-DF2": 53.5, "rev-vdW-DF2 with spin–orbit coupling": 41.6, "optB86b-vdW": 53.8, "LDA": 59.0, "HSE06": 43.1}, "shear_mode_of_rigid_layers_per_cm": {"r²SCAN+rVV10": 11.7, "optB86b-vdW": 13.4, "LDA": 15.4}, "breathing_mode_of_rigid_layers_per_cm": {"r²SCAN+rVV10": 19.4, "rev-vdW-DF2": 21.6, "optB86b-vdW": 21.6, "LDA": 25.4}, "gap_eV": {"r²SCAN+rVV10": 0.64, "rev-vdW-DF2": 0.436, "optB86b-vdW": 0.452, "LDA": 0.376, "HSE06": 0.791}, "valence_and_conduction_edges_against_the_vacuum_above_eV": {"r²SCAN+rVV10": [-4.849, -4.209], "rev-vdW-DF2": [-4.895, -4.459], "optB86b-vdW": [-4.837, -4.384], "LDA": [-4.806, -4.43], "HSE06": [-4.953, -4.162]}, "their_places": {"r²SCAN+rVV10": ["0.04 of the way from Γ to K, with 49% and 51% on the layers from the bottom", "0.14 of the way from Γ to M, with 44% and 56% on the layers from the bottom"], "rev-vdW-DF2 with spin–orbit coupling": ["0.08 of the way from Γ to K, with 52% and 48% on the layers from the bottom", "Γ, with 60% and 40% on the layers from the bottom"], "HSE06": ["0.09 of the way from Γ to M, with 50% and 50% on the layers from the bottom", "Γ, with 48% and 52% on the layers from the bottom"]}}, "bridge": {"sites": "midway between the hollows", "energy_over_the_first_hollow_meV_per_cell": {"r²SCAN+rVV10": 28.29, "LDA": 43.11, "HSE06-D3(BJ)": 47.65}, "spacing_A": {"r²SCAN+rVV10": 3.249, "LDA": 2.899}, "upward_force_left_on_the_upper_layer_eV_per_A_per_cell": {"HSE06-D3(BJ)": -0.165}}, "eclipsed": {"sites": "AbCaB BaCbA", "energy_over_the_first_hollow_meV_per_cell": {"r²SCAN+rVV10": 131.67, "LDA": 174.0, "HSE06-D3(BJ)": 223.54}, "spacing_A": {"r²SCAN+rVV10": 3.987, "rev-vdW-DF2": 3.856, "optB86b-vdW": 3.852, "LDA": 3.733}, "upward_force_left_on_the_upper_layer_eV_per_A_per_cell": {"HSE06-D3(BJ)": -0.107}}}, "sliding_between_the_hollows": {"change_in_the_step_from_the_first_to_the_second_mV": {"r²SCAN+rVV10": -89.5, "rev-vdW-DF2": -111.8, "optB86b-vdW": -112.1, "LDA": -123.2, "HSE06-D3(BJ)": -86.6}, "half_the_change_in_polarisation_pC_per_m": {"r²SCAN+rVV10": 0.396, "rev-vdW-DF2": 0.495, "optB86b-vdW": 0.496, "LDA": 0.545, "HSE06-D3(BJ)": 0.383}, "methods_agree_on_that_change's_sign": "yes", "barrier_from_the_lower_hollow_meV_per_cell": {"r²SCAN+rVV10": 28.29, "LDA": 43.11}, "barrier_from_the_lower_hollow_meV_per_A2": {"r²SCAN+rVV10": 1.798, "LDA": 2.811}, "largest_shear_stress_out_of_the_lower_hollow_MPa": {"r²SCAN+rVV10": 369.0, "LDA": 594.0}}, "lone_wall_between_opposite_domains": {"model": "These are worked out from each method's sliding curve and the layer's stiffness, by the continuum Frenkel–Kontorova model of two flat sheets that share the strain, and not from a cell with a wall in it. A shear wall runs along the slip, and a tensile one across it. The width is the slip over its steepest gradient.", "layer's_C11_and_C12_N_per_m": {"r²SCAN+rVV10": [67.8, 17.3], "rev-vdW-DF2": [60.4, 15.5], "optB86b-vdW": [60.8, 15.9], "LDA": [64.8, 17.0]}, "shear_wall's_energy_eV_per_nm": {"r²SCAN+rVV10": 0.874, "optB86b-vdW": 0.931, "LDA": 1.06}, "shear_wall's_width_nm": {"r²SCAN+rVV10": 3.64, "optB86b-vdW": 3.06, "LDA": 2.8}, "tensile_wall's_energy_eV_per_nm": {"r²SCAN+rVV10": 1.432, "optB86b-vdW": 1.532, "LDA": 1.747}, "tensile_wall's_width_nm": {"r²SCAN+rVV10": 5.97, "optB86b-vdW": 5.04, "LDA": 4.61}}, "r²SCAN+rVV10_along_the_long_diagonal": {"shift_from_the_eclipsed_stacking_A": [0.0, 1.231, 2.461, 3.076, 3.692], "energy_meV_per_cell": [131.67, 85.71, 0.0, 16.13, 28.29], "spacing_A": [3.987, 3.611, 3.097, 3.177, 3.249], "potential's_step_mV": [0.0, 9.1, 44.7, 30.9, 0.0]}, "r²SCAN+rVV10_structure_in_the_first_hollow": {"cell_A": [[3.6917, -2.1314, 0.0], [3.6917, 2.1314, 0.0], [0.0, 0.0, 32.0]], "fractional_positions": {"Te": "0.0000 0.0000 0.2206; 0.6667 0.6667 0.3359; 0.3333 0.3333 0.4516; 0.6667 0.6667 0.5484; 0.0000 0.0000 0.6641; 0.3333 0.3333 0.7795", "Sb": "0.3333 0.3333 0.2737; 0.0000 0.0000 0.3981; 0.3333 0.3333 0.6019; 0.6667 0.6667 0.7263"}}, "notes_on_the_results": {"doubts": ["In rev-vdW-DF2 with spin–orbit coupling the gap in the first hollow is under 0.15 eV, or closed (bands that overlap can show as a negative gap, or as a small positive one). So small a gap is rough, since the k-mesh and the smearing can move it by a few hundredths of an eV or more."]}, "run_times": ["r²SCAN+rVV10 relaxation in VASP, 3 runs (5 atoms): 104 to 224 s each on 8 vCPUs (AMD EPYC, Intel Xeon).", "r²SCAN+rVV10 relaxation in VASP, 8 runs (5 to 10 atoms): 145 to 1,141 s each on 16 vCPUs (AMD EPYC).", "r²SCAN+rVV10 single point and bands in VASP (10 atoms): 221 s on 32 vCPUs (AMD EPYC).", "r²SCAN+rVV10 single points in VASP (10 atoms): 670 s on 16 vCPUs (AMD EPYC).", "rev-vdW-DF2 relaxation in VASP, 6 runs (5 to 10 atoms): 65 to 576 s each on 8 vCPUs (AMD EPYC, Intel Xeon).", "rev-vdW-DF2 relaxation in VASP, 3 runs (10 atoms): 494 to 626 s each on 16 vCPUs (AMD EPYC).", "rev-vdW-DF2 single point and bands in VASP (10 atoms): 144 s on 16 vCPUs (Intel Xeon).", "rev-vdW-DF2 single point and bands with spin–orbit coupling in VASP (10 atoms): 744 s on 32 vCPUs (Intel Xeon).", "rev-vdW-DF2 single points in VASP (10 atoms): 569 s on 8 vCPUs (AMD EPYC).", "optB86b-vdW relaxation in VASP, 6 runs (5 to 10 atoms): 111 to 540 s each on 8 vCPUs (AMD EPYC, Intel Xeon).", "optB86b-vdW relaxation in VASP, 3 runs (10 atoms): 441 to 592 s each on 16 vCPUs (AMD EPYC).", "optB86b-vdW single point and bands in VASP (10 atoms): 148 s on 16 vCPUs (AMD EPYC).", "optB86b-vdW single points in VASP (10 atoms): 602 s on 8 vCPUs (AMD EPYC).", "LDA relaxation in VASP, 6 runs (5 to 10 atoms): 43 to 355 s each on 8 vCPUs (AMD EPYC, Intel Xeon).", "LDA relaxation in VASP, 3 runs (10 atoms): 255 to 443 s each on 16 vCPUs (AMD EPYC, Intel Xeon).", "LDA single point and bands in VASP (10 atoms): 127 s on 16 vCPUs (AMD EPYC).", "LDA single points in VASP (10 atoms): 334 s on 8 vCPUs (AMD EPYC).", "HSE06-D3(BJ) single point in VASP, 3 runs (10 atoms): 624 to 5,712 s each on 32 vCPUs (AMD EPYC, Intel Xeon).", "r²SCAN+rVV10 single points with spin in VASP (10 atoms): 740 s on 16 vCPUs (AMD EPYC).", "r²SCAN+rVV10 single points of the layers, together and alone, in VASP (10 atoms): 326 s on 16 vCPUs (AMD EPYC)."]}